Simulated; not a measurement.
{"formula": "AcHICl", "space_group": "R3m", "property": "refractive index and optical absorption", "method": {"name": "r²SCAN+rVV10 by independent particles, moved to HSE06's gap, without excitons, local fields, phonons or spin–orbit coupling", "program": "dft", "known_error": "In our tests on 54 crystals with direct gaps over 1.2 eV, it missed the refractive index measured below the gap by 3% on average, while Abbe numbers were about a quarter too high, and absorption near the edge was often only half the measured."}, "notes": ["Local fields would lower the index and the absorption most for light polarised perpendicular to its layers. In our tests on four layered semiconductors, that index less the one within the layers was 0.2 to 0.6 too high, so a large birefringence may be half the real one, and a small one many times too small or of the wrong sign. If p, d or f levels of I form a band edge, spin–orbit coupling mixes them, which can shrink the spread between polarisations.", "The onsets rest on HSE06's gap, which is too narrow in such halides, and leave out excitons, which lower a real edge and so take back part of that error. In our tests on five, that gap lay from 1.5 eV under the measured edge of absorption to 0.3 above it.", "Coordinates of k are in the reciprocal axes of the conventional cell.", "The remaining notes are on the crystal's structure and ground state.", "The gap of a halide in r²SCAN+rVV10 is typically 25 to 35% too narrow, by our tests.", "With spin–orbit coupling a gap in r²SCAN+rVV10 is usually too narrow, so it needn't be nearer the real one than the gap without."], "caution": "Some of these results are doubtful; see the notes after them.", "structure": {"cell": {"a": 4.313, "c": 21.191}, "sites": [["Ac", "3a", 0, 0, 0], ["H", "3a", 0, 0, 0.3353], ["I", "3a", 0, 0, 0.7746], ["Cl", "3a", 0, 0, 0.5859]], "relaxed_in": "r²SCAN+rVV10", "starting_structure": "a calculated one from the Alexandria database"}, "values": {"refractive_index_at_long_wavelengths": 2.03, "electronic_permittivity": 4.11, "refractive_index_at_589_nm": 2.08, "refractive_index_at_589_nm_by_polarisation": {"across c": 2.1, "along c": 2.05}, "birefringence_at_long_wavelengths": 0.051, "birefringence_at_589_nm": 0.058, "abbe_number": 25, "onset_of_direct_absorption_at_1_per_μm_eV": 4.94, "onset_above_band_gap_eV": 0.08, "onset_of_direct_absorption_at_10_per_μm_eV": 5.22, "direct_absorption_at_589_nm_per_μm": 0, "efficiency_of_an_ideal_solar_cell_0.5_μm_thick_by_direct_absorption_percent": 0.0}, "ground_state": {"method": "r²SCAN+rVV10", "program": "dft", "energy_above_hull_meV_per_atom": 13, "magnetic_order": "none"}, "notes_on_the_results": {"notes": ["Every transition is moved up by 0.55 eV, which makes the least direct gap 4.94 eV, as in HSE06. The band gap in HSE06 is 4.87 eV, and without phonons nothing is absorbed between the two.", "The transition across r²SCAN+rVV10's least direct gap, at a point near k = (0.03, 0.01, 1.5), is allowed: its Kane energy 2|p|²/m is 1.11 eV, as a mean over polarisations (1.6 across c and 0.05 along c). Another strong transition lies only 0.06 eV higher, and isn't counted.", "Some polarisation reaches 1 per μm at 4.94 eV, and at 5.23 eV all of them do, a spread of 0.29 eV. By axis, it is first reached at 4.94 eV across c and 5.23 eV along c.", "Up to 12 eV, the mean ε₂, smoothed by 0.1 eV, has peaks of 9.2 at 6.4 eV, 7.2 at 8.3 eV and 2.3 at 11.4 eV.", "Spin–orbit coupling, which is left out, narrows the least direct gap by 0.31 eV, and may move the onsets by as much."]}, "run_times": {"this_property": ["HSE06 single point with band energies (4 atoms, 49 k-points, bands at 5 k-points): 13 s on 16 vCPUs (AMD EPYC).", "r²SCAN+rVV10 single point with independent-particle optics, 2 runs (4 atoms, 196 k-points): 20 s (1 k-point for the optics, 23 empty bands) and 4.0 min (33 empty bands, k·p interpolation between the k-points) on 4 vCPUs (AMD EPYC).", "Together these used 21 vCPU-minutes."]}}